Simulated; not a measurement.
{"formula": "CaZn5Ga7", "space_group": "Imm2", "property": "optical response and colour of a metal", "method": {"name": "r²SCAN", "program": "dft", "known_error": "In our tests on 21 metals, its reflectance near 633 nm missed the measured one by 4 percentage points in the median, but by 19 to 28 in copper, TiN and AuAl₂, and in an earlier test by 38 in VN."}, "notes": ["The spectrum is that of independent particles, without local fields or spin–orbit coupling. The free electrons' damping isn't calculated, but taken as 0.1 eV. The transitions between bands are smeared by 0.1 eV, and their lifetimes, which would smooth peaks and dips, are left out.", "A reflectance is a flat surface's at normal incidence, and the colour is that of its mirror reflection in daylight. They and ε are means over polarisations. The film is free-standing and has that mean ε, and the sunlight is AM1.5G. The sphere is far smaller than the wavelength, and a value for a range is a mean over photon energy. The dip is the lowest clear local minimum from 390 to 750 nm, and its place is only rough.", "The lowest plasmon is taken as the first energy at which ε₁ rises through zero with an ε₂ under 2, or under 5 if that zero is sharp. The strongest peak of energy loss can lie far higher. Over 8 eV ε₁ often grazes zero, so the plasmon can be many eV wide, and another zero could have counted. Its energy hasn't been tested against measurement."], "structure": {"cell": {"a": 5.344, "b": 9.123, "c": 9.122}, "sites": [["Ca", "2a", 0, 0, 0], ["Zn", "2b", 0, 0.5, 0.2793], ["Zn", "8e", 0.2503, 0.2464, 0.7491], ["Ga", "2a", 0, 0, 0.3538], ["Ga", "2a", 0, 0, 0.6478], ["Ga", "2b", 0, 0.5, 0.7172], ["Ga", "4d", 0, 0.2948, 0.4977], ["Ga", "4d", 0, 0.352, 0.9994]], "relaxed_in": "r²SCAN", "starting_structure": "a calculated one from the Alexandria database"}, "values": {"unscreened_plasma_energy_of_free_electrons_eV": 6.58, "least_unscreened_plasma_energy_over_polarisations_eV": 6.18, "polarisation_of_plasmon_and_onset": "along c", "lowest_plasmon_eV": 13.21, "interband_onset_eV": null, "reflectance_percent": {"450 nm": 83, "550 nm": 81, "633 nm": 82, "650 nm": 82}, "permittivity_at_633_nm": {"ε1": -35, "ε2": 30}, "dip_in_reflectance": {"wavelength_nm": 540, "reflectance_percent": 81}, "interband_ε2": {"0.5 eV": 233, "0.75 eV": 137, "1 eV": 105, "1.25 eV": 64, "1.5 eV": 44, "2 eV": 28, "3 eV": 11, "5 eV": 2.4}, "plasmonic_quality_−ε1/ε2_at_633_nm": 1.2, "colour_CIELAB": {"L*": 92, "a*": 1, "b*": -1, "C*": 2}, "sunlight_absorbed_by_an_opaque_piece_percent": 16, "daylight_through_a_10_nm_film_percent": 10, "width_of_hyperbolic_range_eV": 0.0, "absorption_of_a_small_sphere_in_water_um2_per_um3": {"400 to 700 nm": 5.2, "700 to 1350 nm": 1.4}, "mean_interband_ε2_from_800_to_2500_nm": 107}, "ground_state": {"method": "r²SCAN", "program": "dft", "energy_above_hull_meV_per_atom": 110, "magnetic_order": "none"}, "notes_on_the_results": {"notes": ["The free electrons' plasma energy is 6.58 eV (6.2 along a, 6.6 along b and 6.9 along c). The plasmon is given for light polarised along c, where the crystal conducts best. With the transitions between bands, the lowest plasmon lies at 13.21 eV, where that polarisation's ε₁ rises through zero and ε₂, with the free electrons' part, is 0.32.", "For light polarised along c, the ε₂ of the transitions between bands is already over 1 at 0.3 eV, the lowest energy that is looked at, so no onset is given. A clear window, in which it stays under 1 just above the plasmon, is looked for only where the plasmon lies under 5 eV.", "At 633 nm, depending on the polarisation, it reflects 80% along a, 83% along b and 83% along c, a contrast of 3 points.", "The absorption of a small sphere of it in water has no strong, clear peak between 0.5 and 5 eV, but rises to 55 μm² per μm³ by 5 eV. The sphere's plasmon needs ε₁ near −3.5 and a small ε₂."]}, "run_times": {"this_property": ["r²SCAN single point with independent-particle optics (13 atoms, 256 k-points, 128-point k-mesh for the optics, 156 bands, k·p interpolation between the k-points): 3.1 min on 4 vCPUs (Intel Xeon)."]}}